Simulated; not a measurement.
{"material": "amorphous SiO₂/largely crystalline HfO₂ with an oxide layer of 75% Pr and 25% Sc", "family": "dipole layers between amorphous silica and largely crystalline hafnia", "design": {"dopant": "Pr", "codopant": "Sc", "share": 25}, "added_cations_1e14_per_cm2": {"Pr": 5.44, "Sc": 1.81}, "method": "Learned potentials made this structure. NEP89 quenched the two films, and PET-MAD relaxed them, and then, with every mass set to 25 u, melted the middle of the stack at 5000 K, held it at 3200 K for 4.5 ps, cooled it to 1400 K in 9 ps and then to 100 K, and relaxed it. r²SCAN in our DFT code at 500 eV (PAW, Γ point, dipole correction) then relaxed it for up to 12 steps, towards 0.12 eV/Å. Atoms tagged 0 stayed where the potentials put them, and those tagged 2 moved as one body. The undoped stacks' and crystalline oxides' values were calculated beforehand in our DFT code, with the same PAW files. A threshold shift is the vacuum step of a blank, which is the same stack with a layer of HfO₂, less this stack's. The learned potential is poor for open 4f shells, so it melted La in place of Pr, and only the DFT relaxation tells the two apart. There Pr is trivalent, with its 4f electrons held in the core, so their levels are left out of the gap.", "check_against_measurements": "This method missed its check: for six elements, differences between mean shifts were 0.32 V off, where 0.25 was allowed and predicting no change gives 0.44. That supports a large change's direction, and not its size. The other quantities are unchecked. No measured shift was compared for Pr. Measured with Sc alone, in other stacks: −0.05 V for a whole film of its oxide, with fixed charge taken out (Adachi et al., ECS Transactions 11(4), 157, 2007).", "limits": "There is no silicon channel, gate metal or fixed charge, and the layer was put at the interface by hand. The potentials have no explicit long-range electrostatics. PET-MAD's energies favour large dipoles more than r²SCAN's do, so it probably exaggerates differences between layers. The slab's free faces can set its gap. The melt's height is fixed by an assumed volume for each oxide, which the added thickness mostly repeats.", "note": "This is one small glass. Its step scatters from glass to glass by 0.6 to 1.2 V, depending on the layer, so only the mean of many is a prediction. A state's shares are as our DFT code divides it among the atoms, and another division would give other shares.", "caution": "Some of these results are doubtful; see the notes after them.", "zero_of_the_shifts": "The blank only adds HfO₂ to HfO₂, which should shift nothing, yet its vacuum step lies 0.26 ± 0.05 V from that of the stack with no layer, for an unknown cause. So the zero of these shifts is unsure by about that much, and those from the blank were mostly more negative than the measured ones.", "threshold_shift_of_all_cells_V": {"mean": -0.651, "standard_error": 0.072, "cells": 128, "mean_from_the_stack_with_no_layer": -0.387}, "r2SCAN": {"vacuum_step_hafnia_less_silica_eV": -0.515, "slab_gap_eV": 3.75, "highest_filled_state_shares": {"O": 0.94, "Si": 0.0, "Hf": 0.02, "Pr": 0.03, "Sc": 0.0}, "lowest_empty_state_shares": {"O": 0.61, "Si": 0.22, "Hf": 0.05, "Pr": 0.09, "Sc": 0.04}, "threshold_shift_V": -1.87, "largest_force_left_eV_per_angstrom": 0.536, "dopants": {"Pr": {"effective_coordination_number": 5.86, "oxygen_bond_angstrom": 2.432, "share_of_its_oxygens_on_Si": 0.58, "share_of_its_oxygens_on_Hf": 0.42}, "Sc": {"effective_coordination_number": 4.87, "oxygen_bond_angstrom": 2.087, "share_of_its_oxygens_on_Si": 0.2, "share_of_its_oxygens_on_Hf": 0.7}}, "Si_O_Si_bridges": 41, "oxygens_on_one_Si": 14, "O_O_bonds": 0}, "structure_from_the_learned_potentials": {"cell_angstrom": [10.5, 10.5, 29.0], "elements": "O Si Si Si O O O Si O O O Si Si O Si O Si Si Si O Si O O Si O O O Si Si O O O O O Si O O Si O O Si O O O O Si O O Si O O O O Si O Si O O O Si Si O O Si O O O O O O O O Hf O O Hf O O O O Hf O O Hf Hf O Hf O O O Hf O Hf O O O O O Hf O Hf O O O Hf O O Hf O O Hf Hf O O Hf O O O O Hf Hf O O O O Hf O Hf O O Hf O O O Hf O O O Hf O Hf O O Hf O O O O Pr Pr Sc O O Sc Pr O O O Pr Pr O O O Pr", "tags": "11100011111001000110111001011001110001011000001100101011000001110010000121212211121221122211111221212111221211112122221122111122221211222222112111111111111111111111", "positions_angstrom": [[4.648, 10.07, 13.996], [3.517, 4.495, 11.213], [6.516, 7.174, 8.962], [1.159, 3.825, 5.818], [6.919, 7.622, 5.834], [6.469, 1.469, 6.055], [9.702, 4.358, 9.739], [8.116, 4.425, 10.258], [4.542, 10.408, 18.228], [7.82, 0.666, 11.05], [4.009, 9.594, 11.132], [8.874, 3.632, 6.144], [10.361, 4.846, 8.319], [2.468, 9.18, 15.303], [3.841, 4.795, 5.622], [1.033, 4.197, 7.405], [7.846, 0.888, 6.733], [7.156, 1.325, 9.712], [4.784, 9.745, 9.725], [4.77, 3.497, 5.223], [4.828, 5.846, 13.748], [10.157, 0.868, 10.119], [9.771, 1.713, 12.613], [8.081, 8.376, 6.718], [1.217, 0.791, 8.055], [5.81, 7.147, 13.741], [1.856, 8.238, 7.236], [2.494, 9.285, 11.615], [0.632, 10.406, 9.278], [8.982, 2.022, 6.437], [10.392, 9.069, 8.687], [4.428, 5.522, 12.168], [5.672, 8.308, 9.812], [2.265, 5.432, 10.726], [2.26, 1.358, 6.952], [3.602, 4.779, 7.221], [3.718, 9.927, 8.445], [9.395, 0.586, 11.537], [2.317, 4.683, 5.03], [7.387, 2.971, 9.857], [3.073, 10.381, 14.333], [7.567, 8.204, 8.277], [1.594, 2.268, 5.803], [10.159, 4.002, 5.192], [4.715, 6.122, 5.3], [6.066, 3.047, 6.106], [10.494, 6.842, 11.089], [5.655, 0.633, 9.731], [0.318, 7.854, 7.711], [0.245, 6.421, 8.485], [1.659, 9.798, 10.344], [8.157, 9.908, 6.176], [0.072, 3.124, 14.638], [4.162, 3.597, 8.163], [8.12, 4.831, 11.788], [1.35, 6.323, 11.746], [7.372, 3.883, 5.582], [3.384, 2.216, 7.764], [7.768, 0.681, 8.318], [3.17, 9.232, 7.069], [5.41, 7.195, 6.31], [4.149, 3.98, 9.753], [7.308, 5.915, 9.662], [9.484, 1.99, 14.212], [5.585, 6.609, 7.825], [2.811, 0.039, 6.176], [2.152, 10.136, 12.957], [9.612, 7.793, 6.59], [8.996, 4.578, 7.466], [4.389, 8.449, 6.378], [5.712, 3.369, 7.678], [2.177, 7.758, 12.07], [4.263, 10.497, 23.542], [10.018, 8.97, 16.805], [5.736, 10.498, 22.157], [5.577, 8.64, 18.456], [2.971, 8.755, 23.914], [8.256, 6.997, 21.962], [9.449, 0.629, 18.314], [2.228, 5.279, 20.24], [8.05, 3.48, 19.761], [8.259, 3.498, 21.964], [1.746, 8.68, 20.297], [4.264, 3.498, 23.544], [6.848, 5.251, 22.448], [9.501, 8.918, 19.966], [8.933, 6.966, 16.714], [5.731, 6.999, 22.155], [0.164, 1.747, 23.965], [0.164, 8.749, 23.967], [3.213, 10.477, 19.771], [10.417, 6.632, 15.471], [8.164, 10.436, 19.801], [5.083, 8.412, 16.372], [4.743, 3.931, 18.831], [3.01, 10.499, 21.956], [5.411, 8.747, 23.97], [3.582, 6.168, 14.855], [9.516, 3.498, 23.545], [4.357, 6.854, 18.183], [1.597, 5.252, 22.443], [7.934, 5.433, 16.035], [8.034, 2.679, 14.34], [9.901, 3.235, 19.355], [1.601, 1.75, 22.441], [0.48, 7.001, 22.152], [7.179, 3.169, 18.057], [6.851, 1.748, 22.45], [1.683, 1.742, 20.333], [7.175, 1.685, 20.285], [6.084, 8.853, 14.79], [8.281, 7.134, 19.834], [5.736, 3.499, 22.158], [7.398, 5.322, 20.258], [1.6, 8.75, 22.44], [0.485, 10.5, 22.151], [0.162, 5.249, 23.967], [5.409, 5.249, 23.97], [8.862, 7.356, 13.401], [3.108, 3.457, 19.741], [9.513, 6.999, 23.544], [8.262, 10.492, 21.964], [4.278, 8.669, 20.03], [7.186, 7.257, 18.152], [2.053, 3.088, 18.047], [0.655, 1.886, 18.65], [3.008, 3.5, 21.96], [9.518, 10.496, 23.544], [8.222, 5.251, 23.918], [8.224, 1.75, 23.919], [0.487, 8.827, 18.571], [2.968, 5.254, 23.914], [7.086, 10.192, 18.086], [1.929, 7.55, 17.956], [6.849, 8.748, 22.448], [3.004, 7.008, 21.958], [0.483, 3.501, 22.152], [2.972, 1.751, 23.913], [4.26, 7.0, 23.543], [5.412, 1.748, 23.97], [2.975, 7.081, 19.701], [9.793, 6.805, 18.571], [8.222, 8.748, 23.92], [8.455, 10.324, 16.505], [5.18, 2.555, 16.467], [3.137, 3.302, 12.218], [2.992, 1.442, 14.694], [9.693, 0.606, 15.069], [5.853, 4.84, 16.959], [9.082, 5.057, 13.953], [5.495, 1.888, 18.312], [7.892, 8.483, 15.737], [4.213, 1.706, 19.964], [3.216, 7.561, 16.33], [5.686, 2.043, 14.396], [5.433, 4.494, 14.42], [6.956, 8.767, 20.266], [9.663, 9.633, 12.148], [0.118, 8.618, 14.259], [2.255, 3.71, 14.296], [1.628, 0.01, 18.405], [6.91, 0.212, 15.25], [1.079, 5.486, 13.102], [8.545, 7.684, 11.342]]}, "structure_after_r2SCAN": {"cell_angstrom": [10.5, 10.5, 29.0], "elements": "O Si Si Si O O O Si O O O Si Si O Si O Si Si Si O Si O O Si O O O Si Si O O O O O Si O O Si O O Si O O O O Si O O Si O O O O Si O Si O O O Si Si O O Si O O O O O O O O Hf O O Hf O O O O Hf O O Hf Hf O Hf O O O Hf O Hf O O O O O Hf O Hf O O O Hf O O Hf O O Hf Hf O O Hf O O O O Hf Hf O O O O Hf O Hf O O Hf O O O Hf O O O Hf O Hf O O Hf O O O O Pr Pr Sc O O Sc Pr O O O Pr Pr O O O Pr", "tags": "11100011111001000110111001011001110001011000001100101011000001110010000121212211121221122211111221212111221211112122221122111122221211222222112111111111111111111111", "positions_angstrom": [[4.519, 10.647, 13.694], [3.778, 4.602, 11.26], [6.517, 7.191, 8.962], [1.159, 3.825, 5.818], [6.919, 7.622, 5.834], [6.469, 1.469, 6.055], [9.731, 4.341, 9.735], [8.146, 4.469, 10.247], [4.432, 10.845, 17.589], [7.758, 0.795, 11.062], [4.02, 9.617, 11.102], [8.874, 3.632, 6.144], [10.361, 4.846, 8.319], [2.484, 9.326, 14.984], [3.841, 4.795, 5.622], [1.033, 4.197, 7.405], [7.846, 0.888, 6.733], [7.137, 1.387, 9.676], [4.798, 9.768, 9.702], [4.77, 3.497, 5.223], [5.246, 6.242, 13.346], [10.064, 0.861, 9.979], [9.915, 1.801, 12.323], [8.081, 8.376, 6.718], [1.217, 0.791, 8.055], [5.968, 7.725, 13.106], [1.856, 8.238, 7.236], [2.496, 9.338, 11.538], [0.604, 10.407, 9.24], [8.982, 2.022, 6.437], [10.392, 9.069, 8.687], [4.759, 5.806, 11.814], [5.692, 8.351, 9.793], [2.377, 5.38, 10.889], [2.26, 1.358, 6.952], [3.602, 4.779, 7.221], [3.718, 9.927, 8.445], [9.356, 0.614, 11.413], [2.317, 4.683, 5.03], [7.365, 3.037, 9.84], [2.957, 10.668, 14.141], [7.567, 8.204, 8.277], [1.594, 2.268, 5.803], [10.159, 4.002, 5.192], [4.715, 6.122, 5.3], [6.066, 3.047, 6.106], [10.482, 6.694, 11.395], [5.641, 0.678, 9.705], [0.318, 7.854, 7.711], [0.245, 6.421, 8.485], [1.658, 9.798, 10.265], [8.157, 9.908, 6.176], [0.267, 3.183, 14.501], [4.162, 3.597, 8.163], [8.169, 4.916, 11.769], [1.455, 6.297, 11.894], [7.372, 3.883, 5.582], [3.384, 2.216, 7.764], [7.768, 0.681, 8.318], [3.17, 9.232, 7.069], [5.41, 7.195, 6.31], [4.184, 3.972, 9.757], [7.341, 5.956, 9.665], [9.696, 2.142, 13.908], [5.585, 6.609, 7.825], [2.811, 0.039, 6.176], [2.061, 10.313, 12.751], [9.612, 7.793, 6.59], [8.996, 4.578, 7.466], [4.389, 8.449, 6.378], [5.712, 3.369, 7.678], [2.201, 7.828, 12.064], [4.23, 10.9, 22.957], [9.931, 9.336, 16.334], [5.703, 10.901, 21.572], [5.532, 9.072, 17.885], [2.938, 9.157, 23.329], [8.223, 7.399, 21.378], [9.305, 1.087, 17.733], [2.142, 5.686, 19.68], [7.946, 3.847, 19.15], [8.226, 3.9, 21.379], [1.722, 9.07, 19.752], [4.23, 3.9, 22.96], [6.814, 5.653, 21.864], [9.435, 9.332, 19.4], [8.976, 7.338, 16.123], [5.698, 7.401, 21.57], [0.131, 2.15, 23.38], [0.131, 9.151, 23.383], [3.137, 10.895, 19.154], [10.758, 6.976, 15.338], [8.094, 10.84, 19.241], [5.008, 8.776, 15.852], [4.457, 4.378, 18.045], [2.977, 10.901, 21.372], [5.378, 9.149, 23.385], [4.074, 6.362, 14.552], [9.482, 3.9, 22.96], [4.386, 7.198, 17.69], [1.564, 5.655, 21.858], [8.222, 5.572, 15.858], [8.285, 2.929, 14.024], [9.786, 3.579, 18.713], [1.568, 2.152, 21.857], [0.446, 7.403, 21.567], [6.91, 3.483, 17.508], [6.818, 2.15, 21.865], [1.567, 2.196, 19.692], [7.174, 2.082, 19.771], [6.001, 9.387, 14.324], [8.204, 7.524, 19.247], [5.702, 3.901, 21.573], [7.306, 5.695, 19.654], [1.567, 9.153, 21.856], [0.451, 10.902, 21.566], [0.129, 5.652, 23.383], [5.376, 5.652, 23.386], [8.842, 7.436, 13.693], [2.93, 3.878, 19.114], [9.48, 7.401, 22.96], [8.228, 10.894, 21.38], [4.234, 9.126, 19.438], [7.118, 7.611, 17.575], [1.944, 3.47, 17.307], [0.548, 2.243, 17.974], [2.975, 3.903, 21.376], [9.485, 10.898, 22.959], [8.189, 5.653, 23.334], [8.191, 2.153, 23.335], [0.447, 9.092, 18.063], [2.935, 5.656, 23.329], [6.99, 10.567, 17.559], [1.945, 7.857, 17.504], [6.816, 9.151, 21.863], [2.971, 7.41, 21.374], [0.45, 3.903, 21.568], [2.939, 2.153, 23.328], [4.227, 7.402, 22.958], [5.379, 2.15, 23.386], [2.996, 7.468, 19.189], [9.751, 7.222, 18.05], [8.189, 9.15, 23.336], [8.358, 10.694, 16.009], [4.872, 3.22, 15.6], [3.835, 3.53, 12.477], [2.492, 1.552, 14.731], [9.784, 0.716, 14.653], [5.955, 5.422, 16.442], [9.429, 5.12, 13.859], [5.169, 2.422, 17.501], [7.688, 8.911, 15.368], [4.094, 2.17, 19.287], [3.234, 7.725, 15.91], [5.945, 2.722, 13.681], [6.222, 5.121, 13.97], [6.894, 9.154, 19.699], [9.523, 9.636, 12.002], [0.238, 8.937, 14.01], [2.521, 3.808, 14.694], [1.501, 0.366, 17.863], [6.878, 0.714, 14.691], [1.358, 5.478, 13.266], [8.401, 7.538, 11.597]]}, "notes_on_the_results": {"known_limit": "Where our DFT code holds a lanthanide's 4f shell in the core, it uses pslibrary's PAW files with an added f projector. That projector was set by agreement with VASP, so a repeat in VASP isn't wholly independent. "}, "run_times": ["melt and quench of 2 cells with the learned potential PET-MAD, 64 runs (164 atoms): 2,229 to 6,141 s each on 4 vCPUs (AMD EPYC, Intel Xeon).", "r²SCAN relaxation in our DFT code, 128 runs (164 atoms): 141 to 1,591 s each on 16 vCPUs (AMD EPYC, Intel Xeon).", "HSE06 single point in our DFT code, 4 runs (164 atoms): 401 to 1,098 s each on 16 vCPUs (AMD EPYC, Intel Xeon)."]}